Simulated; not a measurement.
{"formula": "YbGa5", "space_group": "I4/mmm", "property": "Bader charges", "method": {"name": "r²SCAN, with Bader's analysis of the density", "program": "our DFT code", "known_error": "In our tests on over 100 crystals, our DFT code's and VASP's mean charges of an element differed by 0.01 e in the median, and by about 0.3 e at most, in perchlorates, where our DFT code's match a calculation with all the electrons."}, "notes": ["Sites are numbered by element in the order of the structure's list, and are given only where an element's atoms differ by 0.05 e or more.", "A Bader charge is not an oxidation state: in a salt it's usually smaller, and in an alloy it also counts how the atoms share the space.", "Our own script averages the atoms' charges, and gives any maximum of the density on a bond between two like atoms of a non-metal or metalloid to those atoms.", "Electrons between the atoms, as in an electride, count as an atom's unless the density has a maximum there.", "The values leave out spin–orbit coupling.", "The remaining notes are on the crystal's structure and ground state.", "r²SCAN binds trivalent Yb too weakly, by about 0.6 eV for each Yb atom beyond its usual error, and divalent YbCl₂ by 0.4, in our tests against measurement. It also puts Yb's filled 4f levels too high, which narrows the gap of a compound of divalent Yb or closes it."], "structure": {"cell": {"a": 4.238, "c": 25.854}, "sites": [["Yb", "4e", 0, 0, 0.1472], ["Ga", "4d", 0, 0.5, 0.25], ["Ga", "4e", 0, 0, 0.3059], ["Ga", "4e", 0, 0, 0.3991], ["Ga", "8g", 0, 0.5, 0.0474]], "relaxed_in": "r²SCAN", "starting_structure": "a calculated one from the Materials Project"}, "values": {"mean_charges_e": {"Yb": 1.38, "Ga": -0.28}, "charges_of_unlike_sites_e": {"Ga1": -0.22, "Ga2": -0.47, "Ga3": -0.51, "Ga4": -0.09}, "mean_basin_volumes_Å3": {"Yb": 17.6, "Ga": 19.7}}, "ground_state": {"method": "r²SCAN", "program": "our DFT code", "energy_above_hull_meV_per_atom": 5, "magnetic_order": "none"}, "notes_on_the_results": {"notes": ["The remaining notes are on the crystal's structure and ground state.", "Spin–orbit coupling takes the ground state's density of states at the Fermi level from 0.29 to 0.43 per eV per atom."]}, "run_times": {"this_property": ["Our DFT code, r²SCAN single point with Bader charges (12 atoms, 400 k-points): 61 s on 4 vCPUs (AMD EPYC)."]}}